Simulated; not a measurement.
{"formula": "HfRhSb", "space_group": "F-43m", "property": "spin–orbit splittings at the band edges", "method": {"name": "r²SCAN with spin–orbit coupling", "program": "dft", "known_error": "In our tests on 11 semiconductors with no atom heavier than tellurium, r²SCAN's split-off energies were typically 5% under the measured ones (in Carrier and Wei, arXiv:cond-mat/0403409), while its gaps are usually too narrow, and its spin splittings have had only one test against measurement (Sakano et al., arXiv:1205.3005)."}, "notes": ["The bands, and so the gap, were made self-consistent with spin–orbit coupling, with no atom moved.", "Coordinates of k are in the reciprocal axes of the conventional cell.", "The remaining notes are on the crystal's structure and ground state.", "The gap in r²SCAN is typically 20 to 30% too narrow, by our tests."], "caution": "The crystal's structure or ground state is in some doubt; see the notes after the results.", "structure": {"cell": {"a": 6.265}, "sites": [["Hf", "4a", 0, 0, 0], ["Rh", "4c", 0.25, 0.25, 0.25], ["Sb", "4b", 0.5, 0.5, 0.5]], "relaxed_in": "r²SCAN", "starting_structure": "a calculated one from the Open Quantum Materials Database"}, "values": {"r²SCAN_gap_without_the_coupling_eV": 1.24, "r²SCAN_gap_with_the_coupling_eV": 1.21, "valence_top_at": "near k = (0.01, 0.01, 0.01)", "conduction_bottom_at": "X", "valence_split_off_energy_eV": 0.054, "valence_spin_splitting_meV": 11, "conduction_spin_splitting_meV": 0, "conduction_spin_splitting_coefficient_α_eV_Å": 0.11}, "ground_state": {"method": "r²SCAN", "program": "dft", "energy_above_hull_meV_per_atom": 0, "magnetic_order": "none"}, "notes_on_the_results": {"notes": ["Without the coupling, the valence edge at Γ is a threefold level. With it, the edge there is fourfold, counting spins, and a twofold level lies 54 meV lower, which is the split-off energy.", "Without the coupling, the conduction edge isn't a threefold level that lies clear of the other bands, so it gets no split-off energy.", "Spins at the valence edge: the band's two branches lie 11 meV apart. The edge lies 0.024 Å⁻¹ from Γ, where time reversal makes them meet, and 3.5 meV higher than the band there. At Γ the level is fourfold, or nearly, so no one linear coefficient describes it. In the directions that were tried, a step of 0.004 Å⁻¹ parts the two levels nearest the gap as an α of up to 0.11 eV Å would, which doesn't count.", "Spins at the conduction edge: the band's two branches lie within 1 meV of each other. Near X they part by 2αk, with a linear coefficient α of 0.11 eV Å across [1 0 0] and next to nothing along it. The spins turn the opposite way to k as k goes round the point, in Dresselhaus's pattern. Their component along any one axis makes up at most 50% of their squared length, with each direction of k weighted by its splitting squared. By the same measure, Rashba's pattern makes up 0%. The points that are equivalent to it, or nearly, have other axes, and over them all the share is 33%.", "The remaining notes are on the crystal's structure and ground state.", "Learned potentials relaxed some other structures of this formula and put them higher, and DFT didn't calculate them, so one may still be lower."]}, "run_times": {"this_property": ["r²SCAN+SOC single point with band energies (3 atoms, 5×5×5 k-mesh, with a search for the band edges over many further k-points): 10 s on 4 vCPUs (AMD EPYC)."]}}